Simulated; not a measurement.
{"property": "capture of carriers at a defect's level", "host": "Hf₀.₅Zr₀.₅O₂ in hafnia's polar orthorhombic form, with Hf and Zr in alternate (001) planes", "formula": "HfZrO4", "space_group": "Pc", "defect": "F on a site of O next to W on a site of Hf", "symbol": "F_O–W_Hf", "level": "(-2/-3)", "lies_on": "site 2 of O's 4 kinds (2 Hf and 1 Zr at a mean 2.11 Å in the crystal)", "series": ["Capture at the levels of F_O–W_Hf in Hf₀.₅Zr₀.₅O₂ in hafnia's polar orthorhombic form, with Hf and Zr in alternate (001) planes", "Capture at the (-2/-3) level of F_O in Hf₀.₅Zr₀.₅O₂ in hafnia's polar orthorhombic form, with Hf and Zr in alternate (001) planes, alone and with a neighbouring defect", "Capture at the (-2/-3) level of W_Hf in Hf₀.₅Zr₀.₅O₂ in hafnia's polar orthorhombic form, with Hf and Zr in alternate (001) planes, alone and with a neighbouring defect"], "method": "Every value is calculated by DFT, and not measured, in our plane-wave PAW DFT code. Each is under its method's name: the screened hybrid HSE06; DD-r²SCAN, which is r²SCAN with a share of 1/ε∞ = 0.205 of unscreened exact exchange; the middle-range hybrid HISS; or plain r²SCAN, whose gap is too narrow. The cell has 144 sites, on r²SCAN's lattice, with one mean-value k-point and smooth cutoffs centred on 510 eV (HSE06 and HISS) and 570 eV (DD-r²SCAN and r²SCAN). Each charge's start came from a search of many sites, shapes and spins in r²SCAN and HSE06, on an earlier build. HSE06 relaxed those starts. To find two states that a downhill path joins, one charge's structure is then given the other charge and relaxed. Each method relaxed both states at those spins, and followed each along the line through the minima, with closed shells kept unpolarised. Lower electronic states were searched for at both minima's structures, and not at the other points. The points take a looser SCF tolerance than the default, which moved a test's energy by under 0.2 meV. Where the carrier leaves its orbital on the defect, the difference of the two curves is extended as a straight line. Levels have Kumagai and Oba's correction (Phys. Rev. B 89, 195205), and count from that method's own band edges. The ions beyond the cell are added, as a second vibration that a point charge displaces, to the relaxation energies, Huang–Rhys factors, light, barriers and cross-sections. Cross-sections follow Alkauskas, Yan and Van de Walle (Phys. Rev. B 90, 075202), on each method's anharmonic curves. All take HSE06's electron–phonon coupling with the bands within 26 meV of the edge, uncorrected for the cell's charge, and a point charge's Sommerfeld factor at HSE06's harmonic mean mass. That analysis is by our own code. There is no spin–orbit coupling, dispersion term, vibrational entropy or narrowing of the gap by vibrations.", "lab_check": {"result": "This kind missed most of the marks that were set before it was compared with measurements. Only its levels passed. The figures are HSE06's, mostly for Si, Ge and GaN, and no gate oxide or silicon nitride was checked.", "levels": "Passed in HSE06 and DD-r²SCAN, and missed in the other two. 55 of 57 were found, and missed by 0.13 eV on average (10% of the gap), and by up to 0.67. DD-r²SCAN's missed by 0.13, HISS's by 0.18 and r²SCAN's by 0.28. Differences within a host missed by 0.14 eV, which is 90% of their mean size, though those over 0.2 eV had the right sign in 93% of pairs. The only three in oxides (Ga₂O₃ and ZnO) were all about 0.4 eV too shallow (34 to 71% of their depth). HSE06's gaps of GaN and AlN are 8% too narrow, and the other hybrids' 5 to 16% too wide. Oxides' gaps may be further off.", "relaxation_energies": "Missed. 20 were too large by 0.17 eV on average (53% of the measured mean), as an offset and not a factor, and the other hybrids' were larger still. In GaN about 0.07 eV of that comes from how the measured ones are defined. Changes within a host were good to 28%, and those over 0.1 eV had the right sign in 96% of pairs. Ten phonon energies were 37% too low, largely as they leave out the ions beyond the cell.", "light": "Missed. All 16 energies were too low, by 0.45 eV on average (17%; DD-r²SCAN's missed by 12% and HISS's by 11%) and by up to 1.3 in ZnO, though changes over 0.2 eV within a host all had the right sign. Ten widths in GaN were within 11% on average, but their order was unreliable.", "cross_sections": "Missed badly. 30 of 44 got a value. The 16 that release under three times their relaxation energy were off by a median factor of 10, and by up to 10⁵. The other 14 were off by a median factor of about 6,000, and by up to 10¹⁰ or more, nearly all too low, as were all 7 at attractive centres.", "barriers": "Missed. The cross-sections' own had a value for only 11, which missed by 0.02 eV on average, or as much as their size. Of the 16 classical barriers on the curves, 8 were under 0.1 eV, and the rest were 0.12 to 2.3 eV. So a high barrier or a small cross-section here doesn't show that the real capture is slow."}, "known_error": "A random sample, of 69 levels of 25 defects, was repeated in HSE06 in a cell about twice as large, at one k-point. In gaps over 2 eV the levels moved by 0.3% of the gap on average, the relaxation energies by 1.5% of their mean and the barriers by 5% of theirs. In narrower gaps those were 1.3%, 7% and 27%, the last mostly in a few cases. Cross-sections typically moved under twofold, but at worst by over 10⁵ (in Ge). By the later, fuller set of those repeats, about one in nine distances between the minima, and one in seven Huang–Rhys factors, moved by 10% or more. Searching 26 crossings in all coordinates changed their barriers by about 20% of their mean, and lowered 5 by over 0.1 eV. In a small cell, VASP's HSE06 repeated 172 sums of the two relaxation energies to 0.3% of their mean in the wider gaps, and to 0.5% in the narrower. In one more it ended in another electronic state, and was 55% higher. A barrier that rests on an extended curve is rough. Searching 61 defects again, with three times the random moves, found a lower state at 7 of their 183 stable charges (4%).", "definitions": "Q is the mass-weighted distance along the straight line from the higher charge's minimum (x = 0) to the lower's (x = 1). A charge's relaxation energy is its energy at the other's structure above its own minimum. Its phonon energy is from the cell's curvature along Q about that minimum, and its Huang–Rhys factor counts the phonons in its relaxation. A barrier on the curves is the least classical energy at which the two states meet, with the carrier at its band's edge. Tunnelling or a crossing off the line can make a real activation energy far lower, and a repulsive centre's field adds to it. Marcus's is (released − λ)²/4λ, for the mean relaxation energy λ, where the two are within twofold. A capture is inverted if it releases more than the final charge's relaxation energy. Light's energies are vertical ones, between the level and that band's edge. They're given where they lie in the gap and both charges keep the carrier on the defect, and don't show that it glows. A width is at half height, for a Gaussian. It takes one vibration along the line for all those in the cell, and so is narrower than they would give wherever soft and stiff ones both take part. A cross-section is for direct capture by many phonons alone, into one final structure, and is the coefficient over √(3kT/m), with the density-of-states mass. It leaves out capture through excited or hydrogen-like states, other vibrations, Auger capture and light, so a real one can be far larger. The carrier is taken to be in its band, though many oxides trap holes by themselves. A host's atom between the sites, with an empty site beside it, has sometimes just swung aside by about 1 Å, with its bonds whole. A small v is a vacancy.", "notes_with_values_in_HSE06_unless_they_name_another_method": ["In this host HSE06 traps a hole with no defect, about 0.35 eV from its band's edge. So a defect binds one only by as much as its level is deeper than that.", "Some of these results are doubtful; see the notes after them."], "band_gap_eV": {"HSE06": 5.62, "DD-r²SCAN": 6.33, "HISS": 6.49, "r²SCAN": 4.47}, "level_above_valence_band_eV": {"HSE06": 5.23, "DD-r²SCAN": 5.73, "HISS": 6.05, "r²SCAN": 4.42}, "distance_between_the_minima_u½Å": {"HSE06": 3.35, "DD-r²SCAN": 3.38, "HISS": 3.45, "r²SCAN": 3.05}, "longest_move_of_an_atom_Å": {"HSE06": 0.17, "DD-r²SCAN": 0.17, "HISS": 0.17, "r²SCAN": 0.15}, "part_of_each_relaxation_energy_from_ions_beyond_the_cell_eV": 0.29, "states": [{"charge": -2, "net_spin_μB": 1, "structure_in_HSE06": "One W lies 0.69 Å from a 7-fold site of Hf, with 5 O at 2.02 to 2.35 Å, 1 F at 2.31 Å and 1 Zr at 2.81 Å. One F lies on a 3-fold site of O, with 1 Zr at 2.22 Å, 1 Hf at 2.28 Å, 1 W at 2.31 Å and 6 O at 2.52 to 2.87 Å. Those two atoms are 2.31 Å apart. Of the host's other atoms, these have drawn together: O–Hf from 3.44 to 2.71 Å.", "relaxation_energy_eV": {"HSE06": 0.91, "DD-r²SCAN": 0.93, "HISS": 0.98, "r²SCAN": 0.81}, "phonon_energy_meV": {"HSE06": 21, "DD-r²SCAN": 22, "HISS": 22, "r²SCAN": 21}, "Huang_Rhys_factor": {"HSE06": 33.0, "DD-r²SCAN": 33.0, "HISS": 35.0, "r²SCAN": 28.0}}, {"charge": -3, "net_spin_μB": 0, "structure_in_HSE06": "One W lies 0.79 Å from a 7-fold site of Hf, with 5 O at 2.01 to 2.53 Å, 1 F at 2.47 Å, 1 Zr at 2.71 Å and 1 Hf at 2.92 Å. One F lies on a 3-fold site of O, with 1 Zr at 2.18 Å, 1 Hf at 2.25 Å, 1 W at 2.47 Å and 4 O at 2.50 to 2.70 Å. Those two atoms are 2.47 Å apart. Of the host's other atoms, these have drawn together: O–Hf from 3.44 to 2.73 Å.", "relaxation_energy_eV": {"HSE06": 0.79, "DD-r²SCAN": 0.82, "HISS": 0.85, "r²SCAN": 0.67}, "phonon_energy_meV": {"HSE06": 21, "DD-r²SCAN": 21, "HISS": 21, "r²SCAN": 20}, "Huang_Rhys_factor": {"HSE06": 28.0, "DD-r²SCAN": 28.0, "HISS": 30.0, "r²SCAN": 22.0}}], "electron_capture": {"reaction": "F_O–W_Hf(-2) + e⁻ → F_O–W_Hf(-3)", "centre": "repulsive", "energy_released_eV": {"HSE06": 0.39, "DD-r²SCAN": 0.61, "HISS": 0.44, "r²SCAN": 0.05}, "barrier_on_the_curves_eV": {"HSE06": 0.06, "DD-r²SCAN": 0.02, "HISS": 0.06}, "Marcus's_barrier_eV": {"HSE06": 0.06, "DD-r²SCAN": 0.02, "HISS": 0.06, "r²SCAN": 0.16}, "absorbed_light_that_frees_the_carrier_eV": {"HSE06": 1.3, "DD-r²SCAN": 1.54, "HISS": 1.42, "r²SCAN": 0.85}, "direct_multiphonon_cross_section_at_300_K_cm²": {"HSE06": 6.6e-20, "DD-r²SCAN": 3.4e-19, "HISS": 7e-20, "r²SCAN": 6.8e-22}, "its_range_among_the_hybrids_in_decades": 0.7, "in_HSE06": {"coupling_eV_per_u½Å": 0.0064, "coupling_taken_at": "F_O–W_Hf(-3)", "Sommerfeld_factor_at_300_K": 0.0004, "coefficient_at_300_K_cm³_per_s": 5.7e-13, "cross_section_cm²": {"150 K": 3.6e-21, "450 K": 2.6e-19}, "its_activation_energy_near_300_K_eV": 0.1}}, "hole_capture": {"reaction": "F_O–W_Hf(-3) + h⁺ → F_O–W_Hf(-2)", "centre": "attractive", "energy_released_eV": {"HSE06": 5.23, "DD-r²SCAN": 5.73, "HISS": 6.05, "r²SCAN": 4.42}, "barrier_rests_on_an_extended_curve_in": "HSE06, DD-r²SCAN, HISS and r²SCAN", "barrier_on_the_curves_eV": {"HSE06": "over 2.5", "DD-r²SCAN": "over 2.5", "HISS": "over 2.5", "r²SCAN": "over 2.5"}, "Marcus's_barrier_eV": {"HSE06": "over 2.5", "DD-r²SCAN": "over 2.5", "HISS": "over 2.5", "r²SCAN": "over 2.5"}, "emitted_light_eV": {"HSE06": 4.32, "DD-r²SCAN": 4.79, "HISS": 5.08, "r²SCAN": 3.62}, "its_width_at_0_K_eV": {"HSE06": 0.46, "DD-r²SCAN": 0.46, "HISS": 0.47, "r²SCAN": 0.45}, "doubts_on_the_cross_section": "In HSE06 the capture releases over three times its relaxation energy, where one vibration gives far too little, and other routes usually take over. An attractive centre often captures much faster through its hydrogen-like states.", "direct_multiphonon_cross_section_at_300_K_cm²": {"HSE06": "under 1e-24", "DD-r²SCAN": "under 1e-24", "HISS": "under 1e-24", "r²SCAN": "under 1e-24"}, "in_HSE06": {"coupling_eV_per_u½Å": 0.0046, "coupling_taken_at": "F_O–W_Hf(-3)", "Sommerfeld_factor_at_300_K": 27.0}}, "agreement_between_methods": {"the_level_lies": {"in the gap's upper half": "HSE06, DD-r²SCAN, HISS and r²SCAN"}, "the_lower_barrier_on_the_curves_is": {"the electron's": "HSE06, DD-r²SCAN, HISS and r²SCAN"}, "the_electron's_capture_is": {"not inverted": "HSE06, DD-r²SCAN, HISS and r²SCAN"}, "the_hole's_capture_is": {"inverted": "HSE06, DD-r²SCAN, HISS and r²SCAN"}, "range_of_λ_among_the_hybrids_as_percent_of_its_mean": 7}, "atoms_in_HSE06": {"orbital_that_takes_the_carrier": "By Löwdin's projections at x = 0.5 and one k-point, which can make like atoms differ, it has 70% on W1 (mostly d) and 8% on Hf3 (mostly d), and 2% on the half of the atoms that is furthest from the defect.", "bonds_and_near_distances_that_change_most_Å_from_-2_to_-3": ["O5–W1 2.345 → 2.528", "W1–F1 2.307 → 2.468", "Hf2–W1 3.028 → 2.917", "Hf2–O9 2.396 → 2.493", "Zr2–W1 2.808 → 2.715", "Zr1–O1 2.941 → 2.853"], "columns": "atom | place at x = 0, in Å from the defect's middle | move to x = 1, in Å | moments at x = 0 and 1, in μB | Bader charges likewise", "nearest_atoms": ["W1 | 0.71 -0.69 0.60 | 0.16 -0.05 -0.02 | 0.86 0.00 | 1.33 0.98", "F1 | -0.71 0.69 -0.60 | -0.03 0.03 -0.02 | 0.01 0.00 | -0.83 -0.83", "O1 | 1.82 0.21 -0.82 | -0.01 0.05 -0.07 | 0.03 0.00 | -1.33 -1.33", "O2 | 1.44 -2.38 1.54 | -0.05 -0.09 0.06 | 0.03 0.00 | -1.34 -1.34", "O3 | 0.49 -0.23 2.63 | 0.01 0.00 -0.01 | 0.01 0.00 | -1.33 -1.34", "Zr1 | -0.08 1.80 -2.41 | 0.00 -0.01 0.01 | 0.00 0.00 | 2.74 2.74", "Hf1 | -2.51 1.83 0.22 | 0.00 0.00 -0.01 | 0.00 0.00 | 2.78 2.77", "O4 | 1.25 -2.23 -1.04 | -0.03 -0.01 -0.05 | 0.02 0.00 | -1.38 -1.38", "O5 | -1.14 -1.89 1.41 | -0.06 -0.03 0.03 | 0.01 0.00 | -1.35 -1.35", "O6 | -1.43 3.06 -1.09 | -0.01 0.02 0.00 | 0.00 0.00 | -1.39 -1.39", "O7 | -3.30 0.13 -0.53 | -0.01 0.00 0.00 | 0.00 0.00 | -1.38 -1.38", "O8 | -1.88 0.79 -3.06 | -0.01 0.00 0.00 | 0.00 0.00 | -1.37 -1.37", "Zr2 | 2.46 -0.90 2.78 | -0.01 -0.01 -0.01 | -0.01 0.00 | 2.51 2.45", "Hf2 | 2.67 1.60 0.37 | 0.00 -0.06 0.04 | -0.02 0.00 | 2.58 2.50", "Hf3 | 2.81 -3.22 0.17 | -0.04 0.12 0.03 | 0.03 0.00 | 2.76 2.66", "O9 | 3.84 3.13 -1.06 | 0.03 0.02 -0.02 | 0.00 0.00 | -1.39 -1.39"]}, "curves_in_HSE06": {"columns": "x | Q in u½Å | the cell's energy in eV above its own minimum, of F_O–W_Hf(-2) | of F_O–W_Hf(-3). Brackets mark a point that the curve leaves out, as one charge's electrons are changing their state there or before it, and a dash one that wasn't obtained.", "points": ["-1.96 | -6.56 | 2.615 | –", "-1.47 | -4.91 | 1.415 | (2.637)", "-0.98 | -3.28 | 0.611 | 1.748", "-0.48 | -1.60 | 0.142 | 1.033", "0.00 | 0.00 | 0.000 | 0.506", "0.25 | 0.84 | 0.038 | 0.295", "0.50 | 1.68 | 0.154 | 0.136", "0.75 | 2.51 | 0.347 | 0.035", "1.00 | 3.35 | 0.623 | 0.000", "1.50 | 5.03 | 1.434 | 0.159", "1.96 | 6.57 | 2.507 | 0.623", "2.41 | 8.07 | (3.744) | 1.422", "2.86 | 9.58 | – | 2.625"]}, "host_crystal": {"primitive_cell_Å": ["0.0000 5.0511 0.0000", "-0.0077 0.0000 5.0781", "5.2654 0.0000 -0.0080"], "supercell_matrix": [[-2, 1, -1], [1, -2, -1], [-1, -2, 1]], "nearest_image_Å": 12.5, "means_over_directions_in_r²SCAN": {"optical_permittivity": 4.88, "static_permittivity": 23.6, "mean_longitudinal_optical_phonon_meV": 83}, "masses_of_one_band_and_valley_in_HSE06": {"electron": {"density_of_states": 1.8, "harmonic_mean": 1.8}, "hole": {"density_of_states": 2.5, "harmonic_mean": 1.7}}}, "notes_on_the_results": {"notes_with_values_in_HSE06_unless_they_name_another_method": ["F_O–W_Hf(-3) is never the lowest charge (a negative U), by at least 0.01 eV: -2 and -5 are equal at 5.22 eV from the valence band's edge."]}, "run_times": ["HSE06 relaxation and search for lower electronic states in our DFT code, 3 runs (144 atoms): 42 to 52 s each on one H100.", "HSE06 in our DFT code: both charges' relaxations, the points of both curves, and the searches for lower electronic states (144 atoms): 288 s on one H100.", "HSE06 relaxation of the perfect supercell, and band edges in the primitive cell, in our DFT code (144 atoms): 24 s on one H200.", "HSE06 electron–phonon couplings with the band edges in our DFT code (144 atoms): 67 s on one H100.", "DD-r²SCAN in our DFT code: both charges' relaxations, the points of both curves, and the searches for lower electronic states (144 atoms): 430 s on one H100.", "DD-r²SCAN relaxation of the perfect supercell, and band edges in the primitive cell, in our DFT code (144 atoms): 31 s on one H200.", "HISS in our DFT code: both charges' relaxations, the points of both curves, and the searches for lower electronic states (144 atoms): 382 s on one H100.", "HISS relaxation of the perfect supercell, and band edges in the primitive cell, in our DFT code (144 atoms): 34 s on one H200.", "r²SCAN in our DFT code: both charges' relaxations, the points of both curves, and the searches for lower electronic states (144 atoms): 1,397 s on 32 vCPUs (AMD EPYC 9755).", "r²SCAN relaxation of the perfect supercell, and band edges in the primitive cell, in our DFT code (144 atoms): 30 s on 32 vCPUs (AMD EPYC)."]}